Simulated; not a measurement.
{"reaction": "GaMe3(NH2Me) → GaMe3 + MeNH2", "what": "Loss of NH2Me from trimethyl(methylamine)gallium as a neutral molecule, in the gas", "ligands": {"Me": "methyl", "NH2Me": "methylamine"}, "about": "Each species is calculated as one uncharged molecule in vacuum, in its lowest form found, whatever its form in a real solid, liquid or vapour. Molecules are chosen to fill series, and some have never been made.", "series": ["Loss of NH2Me from MMe3(NH2Me) as a neutral molecule, in the gas", "Loss of L from GaMe3L as a neutral molecule, in the gas", "Loss of NH2Me from Ga(NH2Me)Z3 as a neutral molecule, in the gas"], "method": {"program": "The DFT code, in Gaussian basis sets, with all electrons and scalar relativity (X2C).", "structures": "Shapes, conformers and spins were searched with the learned potential OrbMol-v2. The lowest few of each spin were then relaxed in PBE0-D3(BJ), which also gave the harmonic vibrations. That used x2c-TZVPPall on C and H, and the energies' basis on other atoms.", "energies": "Single points on those structures, each with a search for lower electronic states, in x2c-TZVPPall (quadruple zeta from K on) with added diffuse functions, and with no counterpoise correction. Open shells are unrestricted, and so is a singlet where that lowers it. Each species has the spin that is lowest in ωB97M-V, which is the main method. ωB97M(2) is a double hybrid.", "CCSD(T)": "On restricted Hartree–Fock orbitals, in x2c-TZVPPall, plus MP2's change on going to x2c-QZVPPall with added diffuse functions. Hf to Hg instead have cc-pwCVTZ-PP and cc-pwCVQZ-PP, with core potentials. The valence is correlated, with any shells just under it, and the rest is frozen. It isn't extrapolated to a complete basis.", "thermal_terms": "An ideal gas at 1 bar, of rigid rotors with PBE0-D3(BJ)'s unscaled harmonic vibrations. The entropy of modes under about 100 cm⁻¹ is damped by Grimme's formula. Only one conformer counts, so entropies and free energies of floppy molecules are rough. All the methods share these terms, and the spin–orbit shift.", "charges_and_bond_orders": "Intrinsic charges and spin populations come from the DFT code's own form of intrinsic atomic orbitals, and bond orders are Wiberg–Mayer indices in similar orbitals.", "spin_orbit_coupling": "Only degenerate radicals' first-order lowering is counted, from their PBE0 orbitals, or for a free atom from the DFT code's built-in PBE atom."}, "check_against_measurements": "On 25 measured binding enthalpies of neutral ligands (mostly CO on transition metals, and amines and ethers on group 13), ωB97M-V is off by a mean of 13 kJ/mol (12%), and misses the marks that were set beforehand. Its changes between like molecules are 52% off, and 23 of the 27 clear ones have the right sign. The other methods' mean errors are PBE0-D3(BJ) 14% (a miss), r²SCAN-D4 17% (a miss), ωB97M(2) 27% (a miss), CCSD(T) 9.9% on 18. CCSD(T)'s leaves out 2 cases with a free Cu atom or opposed spins, withheld by a rule made after this check showed that such values can be far off.", "check_of_the_search": "Of 139 random reactions that were searched again, with 2.5 times the effort and other random starts, 0 of 263 species and 2 of 32 saddles came out over 4 kJ/mol lower. The largest fall in a barrier was 41 kJ/mol (13%). The reaction enthalpies moved by a mean of 0.1 kJ/mol (0.04%). That leaves out 1 whose repeat hadn't ended.", "products_less_reactants": {"enthalpy_at_298_K_kJ_per_mol": {"ωB97M-V": 77.5, "PBE0-D3(BJ)": 77.1, "r²SCAN-D4": 80.8, "ωB97M(2)": 80.5, "CCSD(T)": 82.3}, "agreement": "The 5 values agree on its sign. They span 5 kJ/mol, or 7% of ωB97M-V's.", "its_parts_kJ_per_mol": {"ωB97M-V electronic energy": 85.5, "spin–orbit shift": 0.0, "PBE0-D3(BJ) zero-point energy": -9.9, "heating to 298 K": 1.9}, "PBE0-D3(BJ)_entropy_at_298_K_J_per_mol_K": 159, "ωB97M-V_Gibbs_energy_at_1_bar_kJ_per_mol": {"298 K": 30, "500 K": -1, "700 K": -32}, "D3(BJ)_dispersion's_part_of_PBE0's_value_kJ_per_mol": 13.5}, "the_broken_bond_in_PBE0-D3(BJ)": {"ligand": "NH2Me", "distances_Å": {"Ga–N": 2.171}, "bond_order": 0.39, "relaxed_force_constant_N_per_m": 74, "ligand's_intrinsic_charge_e": 0.24, "ligand's_Bader_charge_e": 0.11, "electronic_energy_to_part_the_unrelaxed_fragments_kJ_per_mol": 101, "their_relaxation_afterwards_kJ_per_mol": {"the rest": -15, "the ligand": -1}}, "ceilings_on_the_rate": {"method": "A rough ceiling, as no path was searched: the equilibrium constant, times the rate at which the two products would rejoin if every collision of hard spheres 5 Å across did so, and at most kT/h. A barrier to rejoining, a change of spin or the need to line up makes the real rate lower, perhaps by powers of ten. It's the forward rate alone, in the high-pressure limit, so a small molecule at a reactor's pressure can be far slower, and a surface far faster. The rates aren't checked against measurements, and an error of 10 kJ/mol changes one 8-fold at 300 °C. The methods share their entropies, whose error can be tenfold too, and isn't in the spread.", "200 °C": {"log10_of_the_rate_per_s": {"ωB97M-V": 9.6, "PBE0-D3(BJ)": 9.6, "r²SCAN-D4": 9.2, "ωB97M(2)": 9.3, "CCSD(T)": 9.1}, "spread_across_methods_in_powers_of_ten": 0.6, "in_ωB97M-V": {"set_by": "the products' parting", "ΔH_kJ_per_mol": 75, "log10_of_the_prefactor_of_exp(−ΔH/RT)_per_s": 17.9}}, "300 °C": {"log10_of_the_rate_per_s": {"ωB97M-V": 11.0, "PBE0-D3(BJ)": 11.0, "r²SCAN-D4": 10.7, "ωB97M(2)": 10.7, "CCSD(T)": 10.6}, "spread_across_methods_in_powers_of_ten": 0.5, "in_ωB97M-V": {"set_by": "the products' parting", "ΔH_kJ_per_mol": 74, "log10_of_the_prefactor_of_exp(−ΔH/RT)_per_s": 17.8}}, "400 °C": {"log10_of_the_rate_per_s": {"ωB97M-V": 12.0, "PBE0-D3(BJ)": 12.0, "r²SCAN-D4": 11.7, "ωB97M(2)": 11.7, "CCSD(T)": 11.6}, "spread_across_methods_in_powers_of_ten": 0.4, "in_ωB97M-V": {"set_by": "the products' parting", "ΔH_kJ_per_mol": 73, "log10_of_the_prefactor_of_exp(−ΔH/RT)_per_s": 17.6}}}, "species": [{"species": "GaMe3(NH2Me)", "name": "trimethyl(methylamine)gallium", "formula": "C4H14GaN", "spin": "singlet", "starts_relaxed": {"by the learned potential": 40, "by DFT, until clearly higher": 2}, "in_PBE0-D3(BJ)": {"bonds_to_the_centre": [{"ligand": "Me", "count": 3, "distances_Å": {"Ga–C": 1.985}, "bond_order": 0.84, "relaxed_force_constant_N_per_m": 210, "ligand's_intrinsic_charge_e": -0.36}, {"ligand": "NH2Me", "count": 1, "distances_Å": {"Ga–N": 2.171}, "bond_order": 0.39, "relaxed_force_constant_N_per_m": 74, "ligand's_intrinsic_charge_e": 0.24}], "angles_degrees": {"C–Ga–C": [117, 118], "C–Ga–N": [98, 99]}, "centre's_charge_e": {"intrinsic": 0.83, "Bader": 1.37}, "dipole_moment_D": 4.32, "highest_filled_level_eV": -6.71, "orbital_gap_eV": 6.13, "zero_point_energy_kJ_per_mol": 457.6, "entropy_at_298_K_J_per_mol_K": 445, "strongest_harmonic_infrared_bands_[cm⁻¹,km/mol]": [[560, 95], [734, 87], [753, 98], [999, 122], [3109, 111]], "atoms_Å": "Ga 0.000 0.000 0.000; C -0.369 -0.575 1.863; H -1.331 -1.092 1.912; H 0.385 -1.266 2.248; H -0.433 0.275 2.549; C 0.873 -1.294 -1.225; H 1.371 -0.797 -2.063; H 0.125 -1.965 -1.656; H 1.610 -1.922 -0.717; C -1.219 1.344 -0.805; H -2.164 0.874 -1.089; H -0.803 1.792 -1.712; H -1.463 2.152 -0.109; C 2.816 0.661 1.054; N 1.692 1.308 0.373; H 3.152 -0.182 0.452; H 3.657 1.336 1.225; H 2.470 0.272 2.010; H 1.981 1.679 -0.524; H 1.347 2.092 0.914"}}, {"species": "GaMe3", "name": "trimethylgallium (TMGa)", "formula": "C3H9Ga", "spin": "singlet", "starts_relaxed": {"by the learned potential": 16, "by DFT, until clearly higher": 1}, "in_PBE0-D3(BJ)": {"bonds_to_the_centre": [{"ligand": "Me", "count": 3, "distances_Å": {"Ga–C": 1.963}, "bond_order": 0.87, "relaxed_force_constant_N_per_m": 228, "ligand's_intrinsic_charge_e": -0.32}], "angles_degrees": {"C–Ga–C": [119, 120, 121]}, "centre's_charge_e": {"intrinsic": 0.96, "Bader": 1.32}, "dipole_moment_D": 0.02, "highest_filled_level_eV": -7.41, "orbital_gap_eV": 6.9, "zero_point_energy_kJ_per_mol": 279.1, "entropy_at_298_K_J_per_mol_K": 363, "strongest_harmonic_infrared_bands_[cm⁻¹,km/mol]": [[578, 88], [742, 48], [769, 67], [778, 57], [1222, 43]], "atoms_Å": "Ga 0.000 0.000 0.000; C -1.648 0.258 -1.034; H -2.503 -0.160 -0.495; H -1.580 -0.283 -1.982; H -1.853 1.307 -1.251; C 1.175 1.512 0.440; H 2.030 1.514 -0.244; H 1.577 1.424 1.451; H 0.670 2.474 0.342; C 0.517 -1.806 0.576; H 0.737 -1.819 1.646; H -0.250 -2.553 0.368; H 1.435 -2.108 0.063"}}, {"species": "MeNH2", "name": "methylamine", "formula": "CH5N", "smiles": "CN", "spin": "singlet"}], "run_times": ["search over shapes, conformers and spins, with the learned potential OrbMol-v2, 3 runs (7 to 20 atoms): 12 to 283 s each on 4 vCPUs (AMD EPYC, Intel Xeon).", "PBE0-D3(BJ) relaxations and vibrations, in the DFT code (20 atoms): 147 s on 8 vCPUs (AMD EPYC).", "single points in four functionals, with PBE0's charges and bond orders, in the DFT code (20 atoms): 116 s on 8 vCPUs (AMD EPYC).", "PBE0-D3(BJ) relaxations and vibrations, in the DFT code, 2 runs (7 to 13 atoms): 18 to 44 s each on 4 vCPUs (AMD EPYC).", "single points in four functionals, with PBE0's charges and bond orders, in the DFT code, 2 runs (7 to 13 atoms): 11 to 55 s each on 4 vCPUs (AMD EPYC).", "CCSD(T) in a triple-zeta basis, and MP2 in a quadruple-zeta one, in the DFT code, 2 runs (13 to 20 atoms): 19 to 298 s each on 16 vCPUs (AMD EPYC).", "CCSD(T) in a triple-zeta basis, and MP2 in a quadruple-zeta one, in the DFT code (7 atoms): 5 s on 4 vCPUs (AMD EPYC).", "PBE0-D3(BJ) single points of the two unrelaxed fragments, in the DFT code (13 atoms): 9 s on 4 vCPUs (AMD EPYC)."]}